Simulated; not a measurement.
{"formula": "Ca3PI3", "space_group": "P2_1/m", "property": "relaxed structure and formation energy", "method": {"name": "r²SCAN+rVV10", "program": "our DFT code"}, "notes": ["A learned potential took the relaxation's first steps, and DFT finished it. No distortion of lower symmetry was looked for, except any that an order of spins or orbitals brings, so the crystal may be unstable against one.", "The values with spin–orbit coupling rest on a further run, with no atom moved. All the others leave it out. In our tests on six compounds, our DFT code and VASP differed by 0.01 eV per atom on average in the coupling's effect on the formation energy.", "The hull is built from a list of measured and predicted phases of these elements, in the same method. Most of those were relaxed by a learned potential and then loosely by DFT, which in a few left the potential's cell as it was.", "A label such as Ca1 counts that element's sites, in the structure's order.", "The formation energy is relative to fcc Ca, black P (measured enthalpies usually start from red P or else from white P, which lies higher) and solid I₂.", "The gap in r²SCAN+rVV10 is typically 20 to 30% too narrow, by our tests."], "values": {"formation_energy_eV_per_atom": -1.748, "energy_above_hull_meV_per_atom": 10, "cohesive_energy_eV_per_atom": 3.83, "band_gap_eV": 2.2, "gap_is_direct": true, "least_direct_gap_eV": 2.2, "density_g_per_cm3": 3.79, "volume_Å3_per_atom": 33.32, "magnetic_order": "none", "formation_energy_with_spin_orbit_eV_per_atom": -1.735, "band_gap_with_spin_orbit_eV": 2.18, "least_direct_gap_with_spin_orbit_eV": 2.18, "dimensions_of_bonding": 3, "is_polar": false, "nearest_neighbours_Å": {"Ca–P": 2.82, "Ca–I": 3.1}, "neighbours": {"Ca1": "3 P at 2.88 Å and 3 I (1 at 3.29 and 2 at 3.34 Å) [CaP₃I₃ octahedron, angles 80 to 97°]", "Ca2": "1 P at 2.82 Å and 5 I (2 at 3.10, 2 at 3.16 and 1 at 3.29 Å) [CaPI₅ octahedron, angles 84 to 95°]", "Ca3": "2 P at 2.85 Å and 4 I (1 at 3.11, 1 at 3.19 and 2 at 3.32 Å) [CaP₂I₄ octahedron, angles 81 to 99°]", "P": "6 Ca (1 at 2.82, 2 at 2.85 and 3 at 2.88 Å)", "I1": "4 Ca (2 at 3.16 and 2 at 3.29 Å)", "I2": "5 Ca (1 at 3.19, 2 at 3.32 and 2 at 3.34 Å)", "I3": "3 Ca (2 at 3.10 and 1 at 3.11 Å)"}, "shortest_distances_of_other_pairs_Å": {"Ca–Ca": 3.75}, "lowest_mixture_of_other_formulas": [{"formula": "Ca4PI5", "space_group": "C2/m", "share_of_atoms": 0.714, "formation_energy_eV_per_atom": -1.775, "structure_is_from": "Alexandria"}, {"formula": "Ca2PI", "space_group": "R-3m", "share_of_atoms": 0.286, "formation_energy_eV_per_atom": -1.647, "structure_is_from": "the Materials Project"}], "energy_above_that_mixture_meV_per_atom": -9}, "measured": ["Measured on Ca3PI3 (I4132): volume 33.35 Å³/atom (diffraction)."], "structure": {"cell": {"a": 8.801, "b": 4.329, "c": 12.248, "beta": 91.3}, "sites": [["Ca", "2e", 0.0908, 0.25, 0.3909], ["Ca", "2e", 0.1299, 0.25, 0.8556], ["Ca", "2e", 0.6645, 0.25, 0.3717], ["P", "2e", 0.125, 0.25, 0.625], ["I", "2e", 0.1291, 0.25, 0.124], ["I", "2e", 0.6216, 0.25, 0.6298], ["I", "2e", 0.6195, 0.25, 0.119]], "relaxed_in": "r²SCAN+rVV10", "before_relaxation": {"source": "a calculated one from the Alexandria database", "space_group": "P2_1/m", "cell": {"a": 8.995, "b": 4.357, "c": 12.448, "beta": 91.07}, "sites": [["Ca", "2e", 0.09, 0.25, 0.3921], ["Ca", "2e", 0.127, 0.25, 0.8518], ["Ca", "2e", 0.6689, 0.25, 0.3732], ["P", "2e", 0.123, 0.25, 0.6236], ["I", "2e", 0.1255, 0.25, 0.1246], ["I", "2e", 0.6207, 0.25, 0.6273], ["I", "2e", 0.6267, 0.25, 0.123]]}}, "notes_on_the_results": {"notes": ["Through its 3 P and 3 I, Ca1 shares edges with 10 Ca, and corners with 6 Ca (Ca–P/I–Ca 174 to 177°). Through its 1 P and 5 I, Ca2 shares edges with 8 Ca, and corners with 2 Ca (Ca–P/I–Ca 174 to 175°). Through its 2 P and 4 I, Ca3 shares edges with 10 Ca, and corners with 4 Ca (Ca–P/I–Ca 175 to 177°).", "The crystal lies 10 meV per atom above another structure of this formula, a measured one (COD 1521110) in space group I4_132. That structure has a formation energy of −1.758 eV per atom and 33.0 Å³ per atom, and is listed with 28 atoms in its primitive cell. On its own mesh of k-points, that structure's gap is 2.4 eV in r²SCAN+rVV10.", "No moments survive from a start with parallel spins.", "The band gap is direct, at Γ."], "on_the_method": {"known_error": "On compounds with a large volume per atom in our tests, it missed measured formation enthalpies by 0.06 eV per atom and volumes by 1.7% on average. Its competing phases and elements may have used any of our builds. Put on one zero, their energies agreed within 0.13 meV per atom in nine of ten, but about one magnetic run in fifty ended in another state."}}, "run_times": {"relaxation_and_ground_state": ["The learned potential PET-MAD, first guess at the structure, which DFT may not use (14 atoms): 17 s on 4 vCPUs (AMD EPYC).", "Our DFT code, r²SCAN+rVV10 single point, 2 runs (14 atoms): 12 s (16 k-points) and 32 s (24 k-points, spin-polarised) on 4 vCPUs (Intel Xeon).", "Our DFT code, r²SCAN+rVV10 single point (14 atoms, 84 k-points): 12 s on 16 vCPUs (Intel Xeon).", "Our DFT code, r²SCAN+rVV10 relaxation (14 atoms, 24 k-points, 5 steps): 11 s on 16 vCPUs (Intel Xeon).", "Our DFT code, r²SCAN+rVV10 single point with band energies, 2 runs (14 atoms, 24 k-points): 16 s (bands at 72 k-points) and 16 s (bands at 16 k-points) on 16 vCPUs (Intel Xeon).", "Our DFT code, r²SCAN+rVV10+SOC single point with band energies (14 atoms, 16 k-points, bands at 9 k-points): 23 s on 16 vCPUs (Intel Xeon).", "Together these used 25 vCPU-minutes."]}}